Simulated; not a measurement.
{"formula": "BaMo3O10", "space_group": "P2_1/c", "property": "point defect", "of": {"defect": "interstitial Ba"}, "method": {"name": "HSE06 supercell at one k-point, with the atoms held where r²SCAN left them after a search in PBEsol, and corrected for its size", "program": "VASP 6.6.1, with our DFT code for the band gap and the permittivities, and pydefect 0.10.1 for the correction"}, "notes": ["Charges from +2 to 0 were calculated, in a supercell of 112 atoms whose images lie 10.4 Å apart. There, at one mean-value k-point, away from Γ, VASP relaxed six defect structures with PBEsol, and then, with r²SCAN, the best at each charge that the defect held. A relaxation stops, often at its first step in the second functional, once it is predicted to gain under 4 meV more in the first or 8 meV in the second, and that gain is counted. One that runs out of steps may have up to 50 meV left. The size correction (after Kumagai and Oba) uses a static permittivity of 10 to 39 by axis.", "Only its likeliest places were calculated, so a lower one may have been missed. Only the nearest neighbours are listed, so longer bonds may be left out.", "In such a compound of Mo, HSE06's gap may be too wide as well as too narrow, and the levels' depths err with it.", "The remaining notes are on the crystal's structure and ground state.", "The gap in r²SCAN is typically 20 to 30% too narrow, by our tests."], "caution": "Some of these results are doubtful; see the notes after them.", "values": {"host_band_gap_eV": 3.76, "stable_charges": [2, 1, 0], "further_charges_may_be_stable": true, "transition_levels": [{"charges": "+2/+1", "above_valence_band_eV": 3.12, "below_conduction_band_eV": 0.65}, {"charges": "+1/0", "above_valence_band_eV": null, "below_conduction_band_eV": null}]}, "structure": {"cell": {"a": 7.064, "b": 7.571, "c": 15.137, "beta": 106.35}, "sites": [["Ba", "4e", 0.1779, 0.1278, 0.3165], ["Mo", "4e", 0.2818, 0.137, 0.6002], ["Mo", "4e", 0.3296, 0.6473, 0.6348], ["Mo", "4e", 0.3479, 0.6276, 0.4148], ["O", "4e", 0.1069, 0.1468, 0.6607], ["O", "4e", 0.111, 0.6113, 0.6617], ["O", "4e", 0.1466, 0.1297, 0.4877], ["O", "4e", 0.189, 0.6152, 0.3066], ["O", "4e", 0.1961, 0.6359, 0.4909], ["O", "4e", 0.3439, 0.6128, 0.1195], ["O", "4e", 0.3663, 0.1205, 0.1149], ["O", "4e", 0.4332, 0.6394, 0.9157], ["O", "4e", 0.4318, 0.1128, 0.929], ["O", "4e", 0.4954, 0.135, 0.7577]], "relaxed_in": "r²SCAN", "starting_structure": "a calculated one from the Alexandria database"}, "ground_state": {"method": "r²SCAN", "program": "our DFT code", "energy_above_hull_meV_per_atom": 6, "magnetic_order": "none"}, "notes_on_the_results": {"notes": ["VASP then ran HSE06 on two of the defect's structures and on the perfect cell, with the atoms held. Those are the states that were stable in r²SCAN or might become so, and the hybrid hasn't tested any other charge. The valence-band top is the perfect cell's highest level, moved by r²SCAN's step from its k-point to the true top, and the gap of 3.8 eV is HSE06's by our DFT code.", "As the Fermi level rises through the gap, the defect's charge goes from +2 to +1, then 0. (+2/+1) lies 3.12 eV above the valence-band top and 0.65 eV below the conduction-band bottom. (+1/0) isn't settled: at a charge of 0, a further electron may well be held like the one before it, but this method can't show by how much. It isn't known whether the defect can turn negative.", "Counting from the valence-band top, the study from r²SCAN's energies, in the same gap, has (+2/+1) at 2.75 eV; (+1/0) not settled. That study's energy at a charge of +1 isn't plain r²SCAN's, whose self-interaction tends to spread a carrier. The trapped electron's energy is taken from its orbital, as calculated in the same structure without that carrier.", "At a charge of +2, it has 6 O at 2.41 to 2.72 Å. At a charge of +1, with one unpaired electron and 59% of the atoms' spin on one Mo, it has 7 O at 2.41 to 2.90 Å.", "At a charge of +1, HSE06 leaves a force of 0.8 eV/Å, net of any in the perfect cell, on an atom, so that state might gain up to some tenths of an eV by relaxing. With self-interaction taken out, the study in r²SCAN traps an electron 1.01 eV from the conduction-band bottom, at a charge of +1. Methods can differ by half an eV or more on such a carrier, even on one structure."], "on_the_method": {"known_error": "This sort of defect wasn't checked systematically, but donors' levels deeper than 0.1 eV were 0.3 eV from measured ones on average, and anion vacancies' 0.5 eV."}}, "run_times": {"this_property": ["Our DFT code, r²SCAN single point (56 atoms, 18 k-points): 12 s on 16 vCPUs (AMD EPYC).", "Our DFT code, HSE06 single point with band energies (56 atoms, 18 k-points, bands at 2 k-points): 11 min on 32 vCPUs (AMD EPYC).", "Our DFT code, r²SCAN single point with band energies (56 atoms, 24 k-points, bands at 4 k-points): 20 s on 16 vCPUs (AMD EPYC).", "Our DFT code, r²SCAN DFPT Γ-point phonons, permittivity and Born charges with their ground state (56 atoms, 24 k-points, further k-points of its own for the field's response): 6.3 min on 16 vCPUs (AMD EPYC).", "pydefect, finite-size charge corrections, 16 runs: 2 to 16 s each on 4 vCPUs, summing to 79 s.", "Its runs, timed or not, include those on the perfect crystal, and the semilocal search for the defect's structures."]}}